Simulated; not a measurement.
{"formula": "Sc3ZrCo4", "space_group": "P4/mmm", "property": "plasma frequency and Fermi velocity", "method": {"name": "r²SCAN", "program": "The DFT code and BoltzTraP2 26.3.1", "known_error": "In our tests on 28 metals, its plasma frequencies missed the measured ones by 13% in the median and were mostly too high, most of all in the magnets Fe and FeSn, at 1.7 and 2.6 times the measured."}, "notes": ["BoltzTraP2 interpolated the bands from 168 irreducible k-points. The sums over the Fermi surface are at 300 K, without spin–orbit coupling. The plasma frequency is Drude's, unscreened. All electrons are taken to have one mean free path λ, which isn't calculated. Correlations that make electrons heavier are left out.", "These are the figures of the magnetic order that is given, and can change much with that order.", "The remaining notes are on the crystal's structure and ground state.", "r²SCAN can give a metal moments that are too large, or that the real one lacks, and can choose the wrong order."], "values": {"plasma_frequency_eV": 4.54, "rms_fermi_velocity_1e5_m_per_s": 5.78, "resistivity_times_mean_free_path_1e-16_ohm_m2": 14.1, "lowest_plasma_frequency_eV": 4.52, "highest_plasma_frequency_eV": 4.55, "resistivity_times_mean_free_path_along_best_axis_1e-16_ohm_m2": 14.0, "resistivity_times_mean_free_path_along_worst_axis_1e-16_ohm_m2": 14.2, "spin_polarisation_of_current_percent": 50}, "structure": {"cell": {"a": 4.465, "c": 6.313}, "sites": [["Sc", "1a", 0, 0, 0], ["Sc", "1b", 0, 0, 0.5], ["Sc", "1c", 0.5, 0.5, 0], ["Zr", "1d", 0.5, 0.5, 0.5], ["Co", "4i", 0, 0.5, 0.2531]], "relaxed_in": "r²SCAN", "starting_structure": "a calculated one from the Alexandria database"}, "ground_state": {"method": "r²SCAN", "program": "dft", "energy_above_hull_meV_per_atom": 0, "magnetic_order": "ferromagnetic"}, "notes_on_the_results": {"notes": ["The plasma frequency is 4.55 eV in the ab plane and 4.52 along c, with a root mean square of 4.54.", "The resistivity times λ is 14.0 × 10⁻¹⁶ Ω m² in the ab plane and 14.2 along c, with a harmonic mean of 14.1.", "The mean plasma frequency is 3.94 eV for the majority spin and 2.27 eV for the minority spin, which add in squares. In these sums the two spins have 0.26 and 0.11 states per eV and atom, with root-mean-square velocities of 5.98 and 5.28 × 10⁵ m/s. With one relaxation time, the current's spin polarisation is 50%, in favour of the majority spin."]}, "run_times": {"this_property": ["r²SCAN single point with band energies, 3 runs (8 atoms, 720 k-points, spin-polarised): from 12 s (bands at 168 k-points) to 20 s (bands at 320 k-points) on 16 vCPUs (AMD EPYC), summing to 47 s.", "BoltzTraP2, band interpolation and Boltzmann transport, 2 runs (8 atoms, 12 bands): 9 s (72 irreducible k-points) and 10 s (168 irreducible k-points) on 4 vCPUs (Intel Xeon).", "Together these used 14 vCPU-minutes."]}}